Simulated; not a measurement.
{"formula": "CrH2Cl6", "space_group": "C2/c", "property": "band gap", "method": {"name": "HSE06, without phonons or spin–orbit coupling", "program": "dft", "known_error": "In our tests on 44 magnetic insulators of 3d metals, HSE06 missed the measured gap, mostly an edge of absorption, by 0.7 eV on average, and was usually too wide."}, "notes": ["The least direct gap is taken within one spin.", "HSE06's band edges were sought on its k-mesh, at points where the ground state's bands lie at or near their edges, and where its own levels pointed to a narrower gap. So a place that symmetry doesn't fix is usually taken from those bands, and is only rough.", "HSE06 can hold up moments and open a false gap in a compound that is really a metal, as many with one d electron or a mixed valence are.", "Coordinates of k are in the reciprocal axes of the conventional cell.", "The remaining notes are on the crystal's structure and ground state.", "r²SCAN+U+rVV10 can choose the wrong magnetic order, or give one to a crystal that really has none."], "caution": "The crystal's structure or ground state is in some doubt; see the notes after the results.", "values": {"band_gap_eV": 1.11, "gap_type": "indirect", "valence_top_at": "zone-boundary point k = (1, 0, 0)", "conduction_bottom_at": "near k = (0, 0.62, 0)", "least_direct_gap_eV": 1.15, "least_direct_gap_at": "zone-boundary point k = (1, 0, 0)", "sizes_of_the_largest_moments_within_atomic_spheres_μB": {"Cr": 2.12, "Cl": 0.11}}, "structure": {"cell": {"a": 12.095, "b": 10.667, "c": 5.899, "beta": 96.5}, "sites": [["Cr", "4e", 0, 0.0936, 0.25], ["H", "8f", 0.1328, 0.4793, 0.4466], ["Cl", "8f", 0.1052, 0.0755, 0.6073], ["Cl", "8f", 0.1181, 0.2253, 0.1318], ["Cl", "8f", 0.1268, 0.4081, 0.6241]], "relaxed_in": "r²SCAN+U+rVV10 (U = 1 eV on Cr)", "starting_structure": "a calculated one from the Alexandria database"}, "ground_state": {"method": "r²SCAN+U+rVV10", "program": "dft", "energy_above_hull_meV_per_atom": 101, "band_gap_eV": 0.15, "magnetic_order": "ferromagnetic", "kind_of_order_is_decided_in_this_method": false}, "notes_on_the_results": {"notes": ["At their nearest, the two edges' k-points lie 0.23 Å⁻¹ apart.", "Both edges belong to the majority spin.", "The remaining notes are on the crystal's structure and ground state.", "The magnetic order is undecided, since the lowest states are too close to rank with confidence.", "The gap depends on the order: in r²SCAN+U+rVV10 and on the same k-points, another state, with opposed spins and no net moment, has a gap that is 0.07 eV wider."]}, "run_times": {"this_property": ["HSE06 single point with band energies, 2 runs (18 atoms, 24 k-points, spin-polarised): 71 s (bands at 6 k-points) and 1.9 min (bands at 5 k-points) on 16 vCPUs (Intel Xeon)."]}}